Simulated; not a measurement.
{"formula": "Dy2O2(CN2)", "space_group": "P-3m1", "property": "surface energy and band edges", "of": {"face": "(1 0 -1 0)", "termination": "half a plane of CN2, with DyO at 1.07 Å beneath it as cut"}, "method": {"name": "r²SCAN on a slab, with HSE06 for the band edges that are marked so", "program": "our DFT code", "known_error": "In our tests on ten faces, ionisation energies were on average 0.4 eV off in HSE06 and 0.8 in r²SCAN, and up to 1.1 and 1.7 too low (MgO), and seven faces' affinities 0.3 and 0.4 eV off on average, and up to 0.9 and 1.2; the surface energy is untested."}, "notes": ["The band edges are the crystal's own, and leave out the face's states in the gap.", "The cut leaves half of one plane on each side, and a face that ends in a whole plane can have very different values.", "The cut breaks 9.9 Dy–N (2.56 Å) and 6.6 Dy–O (2.22 Å) bonds per nm², for the two new faces together.", "The band edges leave out the 4f levels of Dy, which may really lie in the gap and set the ionisation energy or the affinity.", "The slab is bare and stoichiometric. A learned potential (PET-OMat) chose its cut and starting positions, from which r²SCAN relaxed it, with its middle held. A reconstruction may have been missed.", "The remaining notes are on the crystal's structure and ground state.", "Dy is calculated as trivalent, with its 4f electrons held in the core, so their moment and levels are left out. Its PAW file is pslibrary's, regenerated with an added f projector that was set by agreement with VASP.", "The gap in r²SCAN is usually too narrow, but the 4f levels that are left out, above all Pr's and Tb's, can really lie inside a wide gap, and make the real one narrower still."], "values": {"surface_energy_J_per_m2": 1.21, "ionisation_energy_eV": 6.0, "electron_affinity_eV": 1.66, "ionisation_energy_hse06_eV": 6.55, "electron_affinity_hse06_eV": 1.37, "gap_at_face_eV": 3.15, "filled_surface_states_above_valence_top_eV": 0.53, "empty_surface_states_below_conduction_bottom_eV": 0.67, "tensile_surface_stress_averaged_over_directions_N_per_m": -0.1, "outer_atoms_move_out_from_slab_middle_A": {"C": -0.25, "N": {"least": -0.61, "greatest": 0.08}}}, "structure": {"cell": {"a": 3.705, "c": 8.156}, "sites": [["Dy", "2d", "1/3", "2/3", 0.3229], ["C", "1a", 0, 0, 0], ["O", "2d", "1/3", "2/3", 0.6026], ["N", "2c", 0, 0, 0.1504]], "relaxed_in": "r²SCAN", "starting_structure": "a calculated one from the Materials Project", "slab": {"atoms": 84, "thickness_A": 19.3, "surface_cell": {"a": 7.41, "b": 8.96, "gamma": 65.6}}}, "ground_state": {"method": "r²SCAN", "program": "our DFT code", "energy_above_hull_meV_per_atom": 0, "magnetic_order_without_4f_moments": "none"}, "run_times": {"this_property": ["The learned potential PET-OMat, first guess at the structure, which DFT may not use (7 atoms): 13 s on 4 vCPUs (Intel Xeon).", "The learned potential PET-OMat, screening and relaxations of candidate slabs, 3 runs (at most 128 atoms): from 28 s (1 face) to 6.6 min (12 faces) on 16 vCPUs (AMD EPYC), summing to 8.9 min.", "Our DFT code, r²SCAN relaxation in a fixed cell, 5 runs (cell with vacuum): from 4 s (21 atoms, 25 k-points, 2 steps) to 31 s (56 atoms, 9 k-points, 7 steps) on 16 vCPUs (AMD EPYC), summing to 93 s.", "Our DFT code, r²SCAN relaxation in a fixed cell (14 atoms, 25 k-points, cell with vacuum, 6 steps): 10 s on 4 vCPUs (AMD EPYC).", "Our DFT code, r²SCAN single point, 9 runs: from 5 s (7 atoms, 108 k-points) to 27 s (56 atoms, 4 k-points, cell with vacuum) on 4 vCPUs (AMD EPYC), summing to 1.9 min.", "Our DFT code, r²SCAN single point, 3 runs (cell with vacuum): from 14 s (42 atoms, 18 k-points) to 20 s (84 atoms, 9 k-points) on 16 vCPUs (AMD EPYC), summing to 52 s.", "Our DFT code, r²SCAN single point with band energies, 2 runs (cell with vacuum): 28 s (84 atoms, 9 k-points, bands at 13 k-points) and 35 s (42 atoms, 18 k-points, bands at 32 k-points) on 16 vCPUs (AMD EPYC).", "Our DFT code, r²SCAN single point with band energies, 3 runs: from 5 s (7 atoms, 75 k-points, bands at 1 k-point) to 16 s (21 atoms, 36 k-points, bands at 16 k-points, cell with vacuum) on 4 vCPUs (AMD EPYC), summing to 26 s.", "Our DFT code, HSE06 single point with band energies (7 atoms, 75 k-points, bands at 2 k-points): 12 s on 16 vCPUs (AMD EPYC).", "Our DFT code, HSE06 single point, 3 runs (cell with vacuum): from 21 s (14 atoms, 16 k-points) to 15 min (56 atoms, 4 k-points) on 16 vCPUs (AMD EPYC), summing to 18 min.", "Together these used 8.3 vCPU-hours.", "These runs were for 3 cuts of its faces together."]}}